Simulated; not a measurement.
{"material": "amorphous Si₆₇H₃₃ at 1.923 g/cm³", "family": "covalent amorphous films", "design": {"base": "Si", "second": "H", "second_percent": 33, "third": null, "third_percent": 0, "fourth": null, "fourth_percent": 0, "packing": 89}, "nominal_atomic_percent": {"H": 33.0, "Si": 67.0}, "method": "One cell of this glass, which learned potentials quenched from the melt and DFT then relaxed. One cell's values scatter about the glass's. Springs hindered gas molecules from forming while it was hot, and where there is Si they also hinder any O from bonding to C or H. The density is an input. So fast a quench leaves far more dangling bonds than a real film has, and the composition may really crystallise or unmix. VASP then calculated the cells in r²SCAN+rVV10 at one k-point, without spin. A cell counts as relaxed if no force is over 0.15 eV/Å. A learned potential proposes how the ions follow a strain or a field, and directions in which it slides are pinned. That can leave one cell's modulus a fifth too high. The moduli are Voigt's averages, an upper bound. Neighbours are counted within 0.4 Å of the sum of their covalent radii but not across four-membered rings, and their means are over the atoms other than hydrogen. The mean bond length averages each kind of bond's median, and leaves out bonds to hydrogen. The formation energy is from the elements' crystals and molecules, whose runs had their own cutoff and k-meshes, with no correction. The electrons' responses are plain r²SCAN's. The spectrum is of independent electrons on a finer mesh, with the empty bands raised by HSE06's shift. The index is at 633 nm, from ε∞ in a finite field, with that spectrum's dispersion. A defect's absorption can pull a cell's index below √ε∞.", "check_against_measurements": {"summary": "Against measurements on deposited films, at their measured densities, this method's mean error, and its root-mean-square error in a change, were: Young's modulus 15% high and 31% (9 cases, and 4 with no value); index 31% high and 76% (10 cases, and 7 with no value); dielectric constant κ 4% low and 23% (13 cases, and 1 with no value). Over amorphous materials of all sorts, they were 1% high and 2% for 50 bond lengths, and 1% high and 13% for 53 coordination numbers. The index did no better than predicting no change. No formation energy or thermal conductivity was compared.", "properties": {"Young's modulus": {"bar": "missed, with an error in a change of 31%, against a bar of 22% and 143% for predicting no change", "least_change_taken_as_resolved": "37%"}, "dielectric constant κ": {"bar": "missed, with an error in a change of 23%, against a bar of 15% and 40% for predicting no change", "least_change_taken_as_resolved": "27%"}, "mean bond length": {"bar": "missed, with an error in a change of 2.7% among films, against a bar of 2% and 22% for predicting no change", "least_change_taken_as_resolved": "4%"}, "mean coordination number": {"bar": "missed, with an error in a change of 13% (15% among films), against a bar of 10% and 69% for predicting no change", "least_change_taken_as_resolved": "17%"}}, "failed": {"refractive index": "an error in a change of 76%, against a bar of 3.5% and 18% for predicting no change"}}, "atoms_in_the_cell": {"H": 42, "Si": 86}, "density_g_per_cm3": 1.923, "youngs_modulus_gpa": 59.591, "mean_coordination": 4.023, "mean_bond_length_angstrom": 2.342, "formation_energy_ev_per_atom": 0.19, "pressure_gpa": 1.356, "bulk_modulus_gpa": 39.032, "shear_modulus_gpa": 23.922, "hse06_gap_between_levels_at_gamma_ev": 0.546, "failures": ["It gave no response to a field. Its ε∞ was very uneven or far too large, as a level in the gap can make it, and is left out."], "structure_from_the_learned_potential": {"cubic_cell_side_angstrom": 12.851, "positions_angstrom": {"H": [[9.756, 3.237, 7.375], [9.814, 9.182, 9.636], [7.932, 6.009, 12.227], [8.051, 11.119, 6.044], [1.361, 12.435, 2.328], [6.343, 6.208, 2.802], [12.023, 9.159, 6.738], [0.292, 5.995, 0.449], [8.102, 5.956, 8.575], [6.66, 8.808, 2.047], [11.812, 10.95, 5.065], [9.054, 5.472, 1.799], [10.0, 4.781, 5.504], [9.882, 9.732, 5.865], [11.267, 5.91, 3.757], [3.91, 5.608, 5.801], [9.793, 4.735, 11.875], [12.212, 7.676, 5.008], [9.994, 7.51, 6.763], [8.424, 10.542, 3.695], [12.372, 9.794, 2.225], [2.073, 8.234, 4.716], [6.12, 3.672, 8.122], [1.599, 6.947, 2.732], [7.817, 4.052, 9.084], [1.864, 6.326, 11.591], [5.457, 3.852, 0.287], [7.929, 8.295, 5.888], [1.923, 9.096, 2.335], [2.942, 5.726, 7.396], [6.456, 5.721, 5.173], [10.512, 11.432, 7.675], [6.722, 8.849, 4.327], [11.639, 4.286, 0.338], [10.582, 6.57, 10.481], [5.68, 4.026, 2.128], [9.929, 5.249, 8.644], [6.785, 0.007, 0.465], [9.997, 9.701, 1.865], [9.068, 9.123, 12.234], [5.218, 5.896, 7.523], [2.726, 5.836, 1.114]], "Si": [[9.965, 3.372, 11.305], [3.927, 1.97, 6.567], [12.494, 9.11, 11.056], [0.865, 9.952, 9.252], [2.554, 2.986, 0.774], [12.015, 12.344, 4.57], [3.788, 7.31, 9.9], [6.384, 3.121, 3.071], [7.424, 7.115, 9.207], [12.339, 6.222, 4.742], [2.425, 5.832, 8.785], [11.703, 3.704, 1.707], [4.526, 8.819, 6.56], [3.786, 6.872, 1.039], [10.655, 0.054, 7.874], [1.699, 9.588, 12.064], [7.528, 1.214, 6.637], [7.576, 9.158, 12.106], [3.517, 12.473, 6.752], [4.876, 10.969, 9.719], [9.131, 8.718, 6.634], [12.368, 4.972, 6.69], [11.091, 12.662, 2.497], [8.219, 2.304, 1.593], [6.985, 6.927, 11.532], [5.116, 10.949, 7.408], [3.552, 2.79, 4.474], [0.739, 3.466, 11.072], [12.033, 6.884, 10.424], [5.251, 8.652, 4.333], [2.234, 9.127, 5.903], [2.584, 11.29, 4.977], [7.09, 10.405, 10.203], [9.062, 3.974, 4.684], [0.918, 1.633, 12.548], [6.585, 1.644, 10.815], [0.276, 6.561, 8.312], [1.256, 12.757, 3.786], [8.971, 0.58, 2.965], [4.397, 2.492, 10.501], [7.681, 11.494, 2.82], [9.505, 4.182, 2.406], [2.367, 0.252, 8.684], [11.704, 2.977, 9.833], [10.717, 4.155, 8.039], [9.225, 1.678, 5.069], [11.875, 1.502, 1.091], [8.661, 0.948, 8.577], [3.389, 12.364, 12.83], [4.727, 6.329, 11.81], [6.812, 11.934, 6.202], [6.02, 2.944, 6.836], [3.902, 0.151, 10.552], [5.889, 12.184, 4.092], [11.604, 0.614, 9.844], [9.896, 1.615, 12.773], [6.666, 10.042, 1.203], [11.625, 10.98, 12.249], [0.296, 2.759, 6.186], [0.547, 5.685, 11.872], [1.354, 2.259, 4.124], [2.528, 3.632, 9.562], [11.35, 1.176, 5.997], [5.327, 7.24, 8.152], [3.029, 9.5, 10.156], [4.26, 4.017, 12.264], [0.456, 8.732, 7.352], [0.671, 12.173, 9.846], [1.983, 2.333, 7.786], [7.908, 12.538, 10.345], [4.188, 1.345, 1.168], [1.506, 5.784, 3.647], [1.069, 11.983, 12.14], [4.362, 10.587, 1.18], [11.221, 10.507, 1.608], [8.278, 2.88, 9.856], [1.051, 3.857, 2.452], [6.814, 4.277, 5.079], [4.299, 10.652, 3.537], [2.76, 8.922, 1.115], [4.953, 6.653, 3.081], [10.041, 12.586, 11.412], [4.958, 1.338, 3.335], [6.38, 1.444, 0.261], [8.538, 9.113, 8.855], [3.654, 5.185, 4.402]]}}, "structure_relaxed_by_dft": {"cubic_cell_side_angstrom": 12.851, "positions_angstrom": {"H": [[9.764, 3.236, 7.337], [9.831, 9.225, 9.624], [7.936, 6.008, 12.221], [8.086, 11.132, 6.067], [1.365, 12.4, 2.291], [6.378, 6.211, 2.794], [12.021, 9.168, 6.755], [0.314, 5.972, 0.461], [8.121, 5.976, 8.562], [6.701, 8.78, 2.048], [11.783, 10.949, 5.074], [9.046, 5.501, 1.814], [10.028, 4.771, 5.499], [9.865, 9.715, 5.824], [11.311, 5.919, 3.743], [3.948, 5.575, 5.827], [9.835, 4.746, 11.879], [12.26, 7.7, 5.027], [10.039, 7.504, 6.792], [8.423, 10.533, 3.687], [12.377, 9.799, 2.151], [2.1, 8.196, 4.71], [6.125, 3.583, 8.17], [1.626, 6.91, 2.71], [7.806, 4.092, 9.084], [1.877, 6.327, 11.576], [5.477, 3.882, 0.328], [7.937, 8.233, 5.895], [1.943, 9.073, 2.418], [2.91, 5.809, 7.37], [6.442, 5.746, 5.173], [10.44, 11.459, 7.625], [6.752, 8.869, 4.322], [11.622, 4.3, 0.353], [10.564, 6.573, 10.511], [5.635, 4.07, 2.206], [9.931, 5.257, 8.629], [6.85, 12.849, 0.473], [9.979, 9.702, 1.882], [9.072, 9.123, 12.198], [5.222, 5.866, 7.603], [2.766, 5.782, 1.137]], "Si": [[9.978, 3.39, 11.289], [3.913, 1.954, 6.547], [12.464, 9.135, 11.062], [0.862, 9.966, 9.263], [2.577, 2.98, 0.798], [12.012, 12.33, 4.557], [3.782, 7.344, 9.918], [6.4, 3.149, 3.091], [7.447, 7.137, 9.203], [12.37, 6.243, 4.745], [2.421, 5.87, 8.778], [11.684, 3.695, 1.718], [4.532, 8.802, 6.563], [3.788, 6.861, 1.05], [10.639, 0.073, 7.849], [1.648, 9.615, 12.138], [7.513, 1.217, 6.586], [7.577, 9.171, 12.085], [3.492, 12.456, 6.756], [4.86, 10.96, 9.737], [9.145, 8.692, 6.623], [12.382, 4.967, 6.682], [11.079, 12.645, 2.485], [8.229, 2.329, 1.572], [6.992, 6.928, 11.519], [5.109, 10.935, 7.419], [3.556, 2.784, 4.444], [0.746, 3.463, 11.056], [12.014, 6.905, 10.453], [5.28, 8.649, 4.333], [2.239, 9.097, 5.899], [2.588, 11.263, 4.965], [7.083, 10.415, 10.176], [9.064, 3.985, 4.686], [0.897, 1.637, 12.575], [6.59, 1.693, 10.834], [0.255, 6.564, 8.334], [1.26, 12.73, 3.753], [8.958, 0.588, 2.932], [4.377, 2.466, 10.547], [7.679, 11.49, 2.812], [9.472, 4.194, 2.405], [2.32, 0.242, 8.684], [11.715, 2.976, 9.811], [10.718, 4.154, 8.023], [9.22, 1.675, 5.031], [11.846, 1.499, 1.107], [8.648, 0.993, 8.535], [3.439, 12.344, 12.821], [4.726, 6.336, 11.809], [6.82, 11.91, 6.213], [5.993, 2.938, 6.84], [3.864, 0.139, 10.545], [5.885, 12.157, 4.104], [11.572, 0.607, 9.839], [9.896, 1.621, 12.747], [6.677, 10.021, 1.203], [11.559, 11.02, 12.198], [0.298, 2.751, 6.172], [0.56, 5.68, 11.873], [1.352, 2.23, 4.11], [2.546, 3.66, 9.542], [11.348, 1.185, 5.971], [5.333, 7.243, 8.175], [3.0, 9.52, 10.218], [4.278, 4.016, 12.295], [0.459, 8.736, 7.363], [0.642, 12.176, 9.905], [1.981, 2.333, 7.783], [7.842, 12.58, 10.275], [4.212, 1.308, 1.182], [1.527, 5.768, 3.657], [1.059, 11.991, 12.186], [4.374, 10.544, 1.166], [11.196, 10.502, 1.562], [8.278, 2.912, 9.844], [1.049, 3.841, 2.453], [6.82, 4.303, 5.12], [4.302, 10.631, 3.522], [2.73, 8.895, 1.16], [4.98, 6.648, 3.072], [9.956, 12.609, 11.373], [4.998, 1.332, 3.35], [6.395, 1.425, 0.27], [8.555, 9.14, 8.836], [3.678, 5.187, 4.416]]}}, "run_times": ["melt and quenches on learned NEPs in LAMMPS, and an anneal on PET-MAD-S 1.6, 6 runs (128 to 132 atoms): 3,082 to 5,612 s each on 4 vCPUs (AMD EPYC, Intel Xeon).", "r²SCAN+rVV10 relaxation in VASP, 6 runs (128 to 132 atoms): 318 to 995 s each on 16 vCPUs (AMD EPYC, Intel Xeon).", "r²SCAN response to a field in VASP, with no result, 2 runs: 39 to 63 s each on 16 vCPUs (Intel Xeon).", "r²SCAN+rVV10 elastic constants in VASP, 6 runs (128 to 132 atoms): 532 to 954 s each on 16 vCPUs (AMD EPYC, Intel Xeon).", "HSE06 levels in VASP, 4 runs (128 to 132 atoms): 64 to 114 s each on 16 vCPUs (AMD EPYC, Intel Xeon).", "r²SCAN optical spectrum in VASP, 4 runs (128 to 132 atoms): 287 to 636 s each on 16 vCPUs (AMD EPYC).", "r²SCAN response to a field in VASP, 2 runs (128 to 132 atoms): 1,440 to 1,576 s each on 16 vCPUs (AMD EPYC).", "r²SCAN+rVV10 force constants in VASP, 2 runs (128 to 132 atoms): 620 to 647 s each on 16 vCPUs (AMD EPYC)."]}